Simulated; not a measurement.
{"series": "The 180° wall on (100), in BaTiO₃, a bulk crystal with a and b held at SrTiO₃'s measured lattice constant (doi:10.1007/s002690000103) and c relaxed, as in an epitaxial film, with a defect at (0.5, 0, 0.5) of the non-polar parent's cell, in a supercell of 180 sites", "what_changes": "the defect", "about": "These values are gathered from the members' own records, and the series may have further members that aren't given here. A pair of members is compared in the methods that have both. The methods disagree on it if two put it in opposite orders, each by more than any stated margin, and it's otherwise too close to tell if one is within that margin. Signs are counted likewise. A percentage is null where the mean size is within the margin. Agreement between methods doesn't show that they're right.", "quantities": [{"quantity": "the defect's binding energy to the wall, in eV", "methods_and_checks": ["Plane-wave PAW DFT at 0 K in the DFT code. The structures are r²SCAN+rVV10's, and the other methods are single points on those. No measured binding energy was found. In cells of 1.5 to 2.25 times the area, those of 54 cases in wurtzites changed on average by 7% of their mean size (one more took another form), three in PbTiO₃ by 27% and nine in HfO₂ by 23%."], "members": [{"member": "a proton bound to O, with a charge of +1", "r²SCAN+rVV10": 0.01, "r²SCAN": 0.01, "PBEsol": 0.013, "LDA": 0.014, "HSE06": 0.01}, {"member": "a vacancy of O, with a charge of +2", "r²SCAN+rVV10": 0.003, "r²SCAN": 0.003, "PBEsol": 0.005, "LDA": 0.006, "HSE06": 0.002}], "agreement": {"margin": 0.02, "all methods": {"on_each_member's_sign": {"agree": 0, "disagree": 0, "too_close_to_tell": 2}, "on_each_pair's_order": {"agree": 0, "disagree": 0, "too_close_to_tell": 1}}, "r²SCAN against r²SCAN+rVV10": {"on_each_member's_sign": {"agree": 0, "disagree": 0, "too_close_to_tell": 2}, "on_each_pair's_order": {"agree": 0, "disagree": 0, "too_close_to_tell": 1}, "mean_difference": 0.0, "mean_absolute_difference_as_percent_of_the_mean_size": null, "mean_absolute_difference_in_changes_between_members_as_percent_of_their_mean_size": null}, "PBEsol against r²SCAN+rVV10": {"on_each_member's_sign": {"agree": 0, "disagree": 0, "too_close_to_tell": 2}, "on_each_pair's_order": {"agree": 0, "disagree": 0, "too_close_to_tell": 1}, "mean_difference": 0.0025, "mean_absolute_difference_as_percent_of_the_mean_size": null, "mean_absolute_difference_in_changes_between_members_as_percent_of_their_mean_size": null}, "LDA against r²SCAN+rVV10": {"on_each_member's_sign": {"agree": 0, "disagree": 0, "too_close_to_tell": 2}, "on_each_pair's_order": {"agree": 0, "disagree": 0, "too_close_to_tell": 1}, "mean_difference": 0.0035, "mean_absolute_difference_as_percent_of_the_mean_size": null, "mean_absolute_difference_in_changes_between_members_as_percent_of_their_mean_size": null}, "HSE06 against r²SCAN+rVV10": {"on_each_member's_sign": {"agree": 0, "disagree": 0, "too_close_to_tell": 2}, "on_each_pair's_order": {"agree": 0, "disagree": 0, "too_close_to_tell": 1}, "mean_difference": -0.0005, "mean_absolute_difference_as_percent_of_the_mean_size": null, "mean_absolute_difference_in_changes_between_members_as_percent_of_their_mean_size": null}}}, {"quantity": "the barrier of the step through the defect, as the mean of its two directions, less the clean wall's, in eV", "methods_and_checks": ["Plane-wave PAW DFT at 0 K in the DFT code. The structures are r²SCAN+rVV10's, and the other methods are single points on those. These barriers are for a periodic cell, and none has been checked against a measurement. In AlN eight defects' effects on one changed by 100% of their mean size, on average, in a cell of twice the area. The wall was held flat, so that all the rows of atoms in one plane reverse together. A wall that moves row by row meets lower barriers."], "members": [{"member": "a proton bound to O, with a charge of +1", "note": "Band 1 didn't fully converge, and the largest force at its top is 0.01 eV/Å.", "r²SCAN+rVV10": 0.076, "r²SCAN": 0.061, "PBEsol": 0.068, "LDA": 0.032, "HSE06": -0.025}, {"member": "a vacancy of O, with a charge of +2", "r²SCAN+rVV10": -0.024, "r²SCAN": -0.023, "PBEsol": -0.011, "LDA": -0.014, "HSE06": -0.026}], "agreement": {"margin": 0.02, "all methods": {"on_each_member's_sign": {"agree": 0, "disagree": 1, "too_close_to_tell": 1}, "on_each_pair's_order": {"agree": 0, "disagree": 0, "too_close_to_tell": 1}}, "r²SCAN against r²SCAN+rVV10": {"on_each_member's_sign": {"agree": 2, "disagree": 0}, "on_each_pair's_order": {"agree": 1, "disagree": 0}, "mean_difference": -0.007, "mean_absolute_difference_as_percent_of_the_mean_size": 16.0, "mean_absolute_difference_in_changes_between_members_as_percent_of_their_mean_size": 16.0}, "PBEsol against r²SCAN+rVV10": {"on_each_member's_sign": {"agree": 1, "disagree": 0, "too_close_to_tell": 1}, "on_each_pair's_order": {"agree": 1, "disagree": 0}, "mean_difference": 0.0025, "mean_absolute_difference_as_percent_of_the_mean_size": 21.0, "mean_absolute_difference_in_changes_between_members_as_percent_of_their_mean_size": 21.0}, "LDA against r²SCAN+rVV10": {"on_each_member's_sign": {"agree": 1, "disagree": 0, "too_close_to_tell": 1}, "on_each_pair's_order": {"agree": 1, "disagree": 0}, "mean_difference": -0.017, "mean_absolute_difference_as_percent_of_the_mean_size": 54.0, "mean_absolute_difference_in_changes_between_members_as_percent_of_their_mean_size": 54.0}, "HSE06 against r²SCAN+rVV10": {"on_each_member's_sign": {"agree": 1, "disagree": 1}, "on_each_pair's_order": {"agree": 0, "disagree": 0, "too_close_to_tell": 1}, "mean_difference": -0.0515, "mean_absolute_difference_as_percent_of_the_mean_size": 103.0, "mean_absolute_difference_in_changes_between_members_as_percent_of_their_mean_size": 99.0}}}, {"quantity": "the highest climb to pass the defect, in the harder direction, less the clean wall's barrier, in eV", "methods_and_checks": ["Plane-wave PAW DFT at 0 K in the DFT code. The structures are r²SCAN+rVV10's, and the other methods are single points on those. These barriers are for a periodic cell, and none has been checked against a measurement. In AlN eight defects' effects on one changed by 100% of their mean size, on average, in a cell of twice the area. The wall was held flat, so that all the rows of atoms in one plane reverse together. A wall that moves row by row meets lower barriers."], "members": [{"member": "a proton bound to O, with a charge of +1", "note": "Band 1 didn't fully converge, and the largest force at its top is 0.01 eV/Å.", "r²SCAN+rVV10": 0.077, "r²SCAN": 0.061, "PBEsol": 0.068, "LDA": 0.033, "HSE06": 0.011}, {"member": "a vacancy of O, with a charge of +2", "r²SCAN+rVV10": 0.003, "r²SCAN": 0.003, "PBEsol": 0.006, "LDA": 0.006, "HSE06": 0.003}], "agreement": {"margin": 0.02, "all methods": {"on_each_member's_sign": {"agree": 0, "disagree": 0, "too_close_to_tell": 2}, "on_each_pair's_order": {"agree": 0, "disagree": 0, "too_close_to_tell": 1}}, "r²SCAN against r²SCAN+rVV10": {"on_each_member's_sign": {"agree": 1, "disagree": 0, "too_close_to_tell": 1}, "on_each_pair's_order": {"agree": 1, "disagree": 0}, "mean_difference": -0.008, "mean_absolute_difference_as_percent_of_the_mean_size": 20.0, "mean_absolute_difference_in_changes_between_members_as_percent_of_their_mean_size": 21.6}, "PBEsol against r²SCAN+rVV10": {"on_each_member's_sign": {"agree": 1, "disagree": 0, "too_close_to_tell": 1}, "on_each_pair's_order": {"agree": 1, "disagree": 0}, "mean_difference": -0.003, "mean_absolute_difference_as_percent_of_the_mean_size": 15.0, "mean_absolute_difference_in_changes_between_members_as_percent_of_their_mean_size": 16.2}, "LDA against r²SCAN+rVV10": {"on_each_member's_sign": {"agree": 1, "disagree": 0, "too_close_to_tell": 1}, "on_each_pair's_order": {"agree": 1, "disagree": 0}, "mean_difference": -0.0205, "mean_absolute_difference_as_percent_of_the_mean_size": 58.8, "mean_absolute_difference_in_changes_between_members_as_percent_of_their_mean_size": 63.5}, "HSE06 against r²SCAN+rVV10": {"on_each_member's_sign": {"agree": 0, "disagree": 0, "too_close_to_tell": 2}, "on_each_pair's_order": {"agree": 0, "disagree": 0, "too_close_to_tell": 1}, "mean_difference": -0.033, "mean_absolute_difference_as_percent_of_the_mean_size": 82.5, "mean_absolute_difference_in_changes_between_members_as_percent_of_their_mean_size": 89.2}}}]}